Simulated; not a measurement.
{"formula": "HgFe2Br8", "space_group": "C2/m", "property": "electric field gradients and quadrupole couplings", "method": {"name": "r²SCAN+U+rVV10 (U = 2.5 eV on Fe)", "program": "dft", "known_error": "These runs use the DFT code's usual PAW data, as the ground state did."}, "notes": ["The gradients are for atoms at rest. Vzz is the tensor's principal value of largest size. A coupling is the size of eQVzz/h, for the isotope's tabulated quadrupole moment Q (Stone, IAEA, INDC(NDS)-0833, 2021). A site's number counts its element's sites in the structure's order.", "Spin–orbit coupling is left out, which can move the gradients at and beside Hg. In our tests it moved some heavy elements' by next to nothing, and Bi's in Bi₂Se₃ by over half.", "We haven't compared a gradient at Hg with measurement, so the known error doesn't cover it.", "The gradients are those of the magnetic state, whose order, uneven filling of the orbitals or slight distortion can give a site a gradient or an asymmetry that the structure's symmetry forbids. Where it makes a site's atoms differ, the largest is given. An NQR line leaves out the hyperfine field of that order, which would split it.", "The remaining notes are on the crystal's structure and ground state.", "In our tests on five chlorides and bromides, the gap in r²SCAN with a U was up to 1.5 eV too narrow.", "r²SCAN+U+rVV10 can choose the wrong magnetic order, or give one to a crystal that really has none."], "caution": "The crystal's structure or ground state is in some doubt; see the notes after the results.", "values": {"sites": {"Hg": {"Vzz_1e21_V_per_m2": 7.0, "asymmetry": 0.54, "Vzz_axis": "towards a neighbouring Br", "isotope": "201Hg", "quadrupole_coupling_size_MHz": 65.5, "highest_NQR_line_MHz": 34.3}, "Fe": {"Vzz_1e21_V_per_m2": -4.08, "asymmetry": 0.61}, "Br1": {"Vzz_1e21_V_per_m2": 23.2, "asymmetry": 0.67, "isotope": "79Br", "quadrupole_coupling_size_MHz": 173, "highest_NQR_line_MHz": 92.9}, "Br2": {"Vzz_1e21_V_per_m2": 21.1, "asymmetry": 0.0, "isotope": "79Br", "quadrupole_coupling_size_MHz": 157, "highest_NQR_line_MHz": 78.6}, "Br3": {"Vzz_1e21_V_per_m2": -23.9, "asymmetry": 0.2, "isotope": "79Br", "quadrupole_coupling_size_MHz": 178, "highest_NQR_line_MHz": 89.7}}}, "structure": {"cell": {"a": 13.667, "b": 7.838, "c": 6.429, "beta": 93.15}, "sites": [["Hg", "2a", 0, 0, 0], ["Fe", "4i", 0.1771, 0, 0.6254], ["Br", "4i", 0.1781, 0, 0.2577], ["Br", "4i", 0.338, 0, 0.7494], ["Br", "8j", 0.088, 0.2401, 0.7477]], "relaxed_in": "r²SCAN+U+rVV10 (U = 2.5 eV on Fe)", "starting_structure": "a calculated one from the Open Quantum Materials Database"}, "ground_state": {"method": "r²SCAN+U+rVV10", "program": "dft", "energy_above_hull_meV_per_atom": 58, "magnetic_order": "antiferromagnetic"}, "notes_on_the_results": {"notes": ["The remaining notes are on the crystal's structure and ground state.", "The crystal's relaxation moved far from the starting structure."]}, "run_times": {"this_property": ["r²SCAN+U+rVV10 single point with electric field gradients (22 atoms, 60 k-points, spin-polarised): 25 s on 16 vCPUs (Intel Xeon)."]}}